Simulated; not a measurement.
{"formula": "InGaN2", "space_group": "Pmc2_1", "property": "point defect", "of": {"defect": "Mg on In's site"}, "method": {"name": "r²SCAN supercell at one k-point, searched from several starting structures in PBEsol, relaxed in VASP, given its energies by single points in our DFT code, corrected for its size, and set against HSE06's band edges", "program": "VASP 6.6.1 for the supercells' structures, with our DFT code for their energies, our DFT code for the band edges and the permittivity, and pydefect 0.10.1 for the correction", "known_error": "Twenty-four acceptors' levels were 0.26 eV from measured ones on average, and mostly too deep; formation energies were 0.5 eV off for Schottky and Frenkel pairs, nearly all in halides, and a like calculation of neutral oxygen vacancies was 0.8 eV off. All those tests but the oxygen vacancies' had VASP's energies for the supercells, and not our DFT code's. The cells weren't relaxed again in our DFT code, which would usually change the energies only slightly."}, "notes": ["Charges from +1 to −1 were calculated, in a supercell of 64 atoms whose images lie 10.4 Å apart. There, at one mean-value k-point, away from Γ, VASP relaxed eight defect structures with PBEsol, and then, with r²SCAN, the best at each charge that the defect held. A relaxation stops, often at its first step in the second functional, once it is predicted to gain under 4 meV more in the first or 8 meV in the second, and that gain is counted. One that runs out of steps may have up to 50 meV left. The size correction (after Kumagai and Oba) uses a static permittivity of 11.2 to 12.4 by axis.", "Only the nearest neighbours are listed, so longer bonds may be left out."], "caution": "Some of these results are doubtful; see the notes after them.", "values": {"host_band_gap_eV": 1.59, "stable_charges": null, "transition_levels": [{"charges": "0/-1", "above_valence_band_eV": null, "below_conduction_band_eV": null}], "formation_energy_with_fermi_level_at_valence_band_top_eV": {"0": 1.81, "-1": 1.86}, "formation_energy_with_fermi_level_in_mid_gap_eV": 1.07, "growth_for_these_energies": {"chemical_potentials_from_elements_at_0_K_eV": {"Mg": -1.4, "In": 0.0}, "in_equilibrium_with": ["the phases into which the crystal would decompose, in its place", "elemental In", "solid GaN from the Materials Project", "solid Mg₃N₂ from the Materials Project"]}}, "structure": {"cell": {"a": 3.344, "b": 5.855, "c": 5.452}, "sites": [["In", "2a", 0, 0.1736, 0], ["Ga", "2b", 0.5, 0.3394, 0.499], ["N", "2a", 0, 0.1838, 0.6014], ["N", "2b", 0.5, 0.3573, 0.1423]], "relaxed_in": "r²SCAN", "starting_structure": "an ordered model of a disordered alloy, made by putting other elements into a structure from the Materials Project or the Crystallography Open Database and relaxing it with the learned potential PET-OMat"}, "ground_state": {"method": "r²SCAN", "program": "our DFT code", "energy_above_hull_meV_per_atom": 33, "magnetic_order": "none"}, "notes_on_the_results": {"notes": ["Aligned by the mean electrostatic potential, HSE06's valence-band top lies 0.52 eV below r²SCAN's, and its conduction-band bottom 0.21 eV above r²SCAN's, whose gap is 0.86 eV with the supercell's settings. Unless it is said below, a deep level stays put while those edges move, so its depth changes by that edge's shift.", "The formation energies and levels are from single points in our DFT code with r²SCAN, at the same k-point, on the structures that VASP relaxed: the perfect cell's and the defect's at charges of +1 and −1. The elements' energies are our DFT code's too, as the chemical potentials are. The structures, the spins, the orbitals that decide which states count and the band masses are VASP's. So are r²SCAN's own gap and band edges above.", "At a charge of −1, it has 4 N at 2.06 to 2.11 Å, where In had 4 N at 2.13 to 2.17 Å.", "By these energies the crystal can't form from N₂ at 1000 K and 1 bar (−1.03 eV for N), so, of the growths that its competing phases allow, the one that needs the least of that gas is taken, whether or not it is the best. These energies put the crystal 33 meV per atom above its competing phases of other formulas, so it is taken as level with them, which narrows the chemical potentials' range or fixes them.", "With two or more holes, this defect may have a lower structure than the search found, since the atoms around it can then bond or move in more ways than were tried. So the values that this is likeliest to change aren't given, and the others are for the structures that were found.", "The remaining notes are on the crystal's structure and ground state.", "At its size, the gap in r²SCAN is typically 20 to 40% too narrow, by our tests, and can be under half the real one."]}, "run_times": {"this_property": ["Our DFT code, r²SCAN single point, 4 runs: from 5 s (8 atoms, 90 k-points) to 19 s (64 atoms, 1 k-point) on 4 vCPUs, summing to 59 s.", "Our DFT code, HSE06 single point (8 atoms, 160 k-points): 19 s on 16 vCPUs (AMD EPYC).", "Our DFT code, r²SCAN single point with band energies (8 atoms, 250 k-points, bands at 4 k-points): 8 s on 4 vCPUs (AMD EPYC).", "Our DFT code, r²SCAN DFPT Γ-point phonons, permittivity and Born charges with their ground state (8 atoms, 224 k-points, further k-points of its own for the field's response): 33 s on 16 vCPUs (AMD EPYC).", "pydefect, finite-size charge corrections, 11 runs: 2 to 3 s each on 4 vCPUs, summing to 30 s.", "Its runs, timed or not, include those on the perfect crystal, and any on an element, but not those behind its hull of competing phases."]}}